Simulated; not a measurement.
{"formula": "C16H14N2S3", "space_group": "P-1", "property": "band gap", "method": {"name": "HSE06, without phonons or spin–orbit coupling, but for the values that name the coupling", "program": "dft", "known_error": "In our tests on crystals of molecules or rare-gas atoms, HSE06's gap was 2 to 4.6 eV narrower than our G₀W₀'s and 3.8 narrower than one measured band gap, though 0.3 above one edge of absorption."}, "notes": ["Coordinates of k are in the reciprocal axes of the conventional cell."], "values": {"band_gap_eV": 4.29, "gap_type": "direct", "valence_top_at": "zone-boundary point k = (0.5, 0, 0)", "conduction_bottom_at": "zone-boundary point k = (0.5, 0, 0)", "least_direct_gap_eV": 4.29, "band_gap_with_spin_orbit_eV": 4.29}, "structure": {"cell": {"a": 7.108, "b": 8.585, "c": 12.647, "alpha": 84.41, "beta": 79.93, "gamma": 75.59}, "sites": [["C", "2i", 0.0436, 0.1043, 0.096], ["C", "2i", 0.0432, 0.3318, 0.9309], ["C", "2i", 0.127, 0.6967, 0.0066], ["C", "2i", 0.104, 0.5126, 0.3396], ["C", "2i", 0.2223, 0.1258, 0.0412], ["C", "2i", 0.224, 0.2436, 0.9567], ["C", "2i", 0.2477, 0.7443, 0.3672], ["C", "2i", 0.2554, 0.0295, 0.4898], ["C", "2i", 0.2598, 0.8876, 0.5544], ["C", "2i", 0.254, 0.5908, 0.3186], ["C", "2i", 0.2701, 0.8937, 0.6634], ["C", "2i", 0.271, 0.1654, 0.5356], ["C", "2i", 0.2843, 0.0358, 0.7007], ["C", "2i", 0.3809, 0.3729, 0.2102], ["C", "2i", 0.3981, 0.4374, 0.7929], ["C", "2i", 0.4163, 0.5079, 0.2451], ["H", "2i", -0.0359, 0.5482, 0.3907], ["H", "2i", 0.041, 0.0122, 0.1612], ["H", "2i", 0.0319, 0.4234, 0.8658], ["H", "2i", 0.1102, 0.8333, 0.3595], ["H", "2i", 0.2686, 0.6245, 0.0234], ["H", "2i", 0.245, 0.036, 0.4051], ["H", "2i", 0.2697, 0.7891, 0.7187], ["H", "2i", 0.2731, 0.2753, 0.4853], ["H", "2i", 0.2945, 0.0404, 0.7851], ["H", "2i", 0.2841, 0.5351, 0.8303], ["H", "2i", 0.3578, 0.0525, 0.065], ["H", "2i", 0.3462, 0.3913, 0.7284], ["H", "2i", 0.3724, 0.7942, 0.3304], ["H", "2i", 0.4792, 0.2893, 0.1549], ["N", "2i", 0.1311, 0.8076, 0.9249], ["N", "2i", 0.2873, 0.1714, 0.6387], ["S", "2i", 0.1562, 0.343, 0.2693], ["S", "2i", 0.2627, 0.7011, 0.5098], ["S", "2i", 0.4526, 0.2734, 0.8949]], "relaxed_in": "r²SCAN+rVV10", "starting_structure": "a measured one from the Crystallography Open Database"}, "ground_state": {"method": "r²SCAN+rVV10", "program": "dft", "energy_above_hull_meV_per_atom": 214, "band_gap_eV": 3.5, "magnetic_order": "none"}, "notes_on_the_results": {"notes": ["The valence bands are as high at a point near k = (0.38, 0.2, 0.45), to within 0.01 eV.", "Spin–orbit coupling doesn't change the gap in r²SCAN on this structure, and so is taken not to change HSE06's.", "The remaining notes are on the crystal's structure and ground state.", "Its volume ends 6% smaller than in the measured structure from which it began. The calculation leaves out thermal and zero-point expansion."]}, "run_times": {"this_property": ["HSE06 single point with band energies (70 atoms, 12 k-points, bands at 7 k-points): 23 s on 32 vCPUs (AMD EPYC).", "r²SCAN single point, 2 runs (70 atoms): 8 s (18 k-points) and 27 s (60 k-points) on 16 vCPUs (Intel Xeon).", "r²SCAN single point with band energies, 2 runs (70 atoms, 18 k-points): 24 s (bands at 23 k-points) and 38 s (bands at 66 k-points) on 16 vCPUs (Intel Xeon).", "r²SCAN+SOC single point with band energies (70 atoms, 18 k-points, with a search for the band edges over many further k-points): 52 s on 16 vCPUs (Intel Xeon).", "Together these used 52 vCPU-minutes.", "Of these, the runs added for a study of the band edges with spin–orbit coupling (methods run: r²SCAN, r²SCAN+SOC) used 40 vCPU-minutes.", "A calculation may also rest on runs that weren't added for it."]}}